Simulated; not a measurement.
{"conductor": "TaN (WC type)", "boundary": "(50-54) twin boundary", "disorientation_deg": 70, "series": ["The resistance of grain boundaries in TaN (WC type): twins by 180° on planes through [1-210]", "The resistance of the (50-54) twin boundary in WC type conductors"], "method": "Landauer transmission at zero bias between two semi-infinite perfect crystals, from plane-wave PAW DFT in our DFT code, in r²SCAN, PBEsol and LAK (the meta-GGA of Lebeda, Aschebrock and Kümmel), all on one structure. The junction's potential comes from a slab of 338 atoms, with about 25 Å or more of each crystal, k-points that span 57 Å or more, Fermi–Dirac occupations at 300 K and no search for lower electronic states. Each crystal's potential comes from a bulk run of its own. The plane waves fade out smoothly around 510 eV in r²SCAN, 480 eV in PBEsol and 570 eV in LAK. The conductance per area, G, is averaged over the electrons' energies at 300 K, with the atoms at rest, and is summed over 597 inequivalent k-points in r²SCAN, which the program refined. With G₁ and G₂ the perfect crystals' ballistic conductances, the specific resistance is 1/G − (1/G₁ + 1/G₂)/2, a formula that takes the arriving electrons' directions to be randomised. 1 fΩ m² is 10⁻¹⁵ Ω m². In r²SCAN, PBEsol and LAK we left out the program's second self-consistent run, at 300 K and on refined k-points.", "structure_found_by": "The clean boundary is flat, ordered and at 0 K. 10,742 trials on interatomic potentials, ranked by the learned potential PET-MAD, proposed its forms, at the crystal's own composition. r²SCAN relaxed the best in a periodic bicrystal, whose boundaries are about 15 Å apart, and this is the lowest that ended soundly, or the simplest that ties with it. It was then set between two perfect crystals at r²SCAN's lattice, which were held at the offset of that bicrystal's grains, and r²SCAN relaxed the 21 Å between them again, in a slab with about 7 Å or more of each.", "tests": "On 15 ordered grain boundaries in 11 conductors, 25 Å of each crystal in the slab changed the resistance by at most 0.5%. Relaxing a region about 10 Å thicker around each of those boundaries changed its resistance by at most 2%. As a second code, SIESTA with TBtrans repeated 200 of our smaller ordered boundaries in PBEsol, on the same structures and by the same formula. Of those, 95 had a guest, and 183 were drawn at random. It gave no result on 2 more. Our DFT code's whole resistance differed from SIESTA's by a median 1.3%, and by at most 20%.", "lab_check": "We found no usable measurement of the resistance of a boundary or fault in such a compound. On elemental metals' clean boundaries this method missed its lab check, as in earlier studies, since real polycrystals resisted up to several times as much.", "doubts": ["Some of these results are doubtful; see the notes after them."], "results": {"r²SCAN": {"specific_resistance_fOhm_m2": 82.9, "conductance_per_fOhm_m2": 0.008735, "perfect_crystal's_ballistic_conductance_per_fOhm_m2": 0.0317, "percent_of_channels_reflected": 72.4, "program's_estimate_of_the_k_sum's_error_in_the_conductance_percent": 0.8}, "PBEsol": {"specific_resistance_fOhm_m2": 46.5, "conductance_per_fOhm_m2": 0.01419, "perfect_crystal's_ballistic_conductance_per_fOhm_m2": 0.0417, "percent_of_channels_reflected": 66.0, "program's_estimate_of_the_k_sum's_error_in_the_conductance_percent": 0.7}, "LAK": {"specific_resistance_fOhm_m2": 129, "conductance_per_fOhm_m2": 0.005973, "perfect_crystal's_ballistic_conductance_per_fOhm_m2": 0.0259, "percent_of_channels_reflected": 77.0, "program's_estimate_of_the_k_sum's_error_in_the_conductance_percent": 0.8}, "PBEsol+SOC": {"no_result": "It ran out of memory."}}, "range_across_methods_as_percent_of_their_mean": 95.7, "resistivity_that_one_such_boundary_across_a_line_every_10_nm_would_add_uOhm_cm": {"r²SCAN": 829, "PBEsol": 465, "LAK": 1290}, "copper_calculated_likewise": {"boundary": "Σ5 (210)[001] symmetric tilt boundary", "specific_resistance_fOhm_m2": {"r²SCAN": 0.142, "PBEsol": 0.14, "LAK": 0.146}, "this_boundary's_over_that": {"r²SCAN": 580, "PBEsol": 330, "LAK": 880}}, "the_boundary": {"about": "In r²SCAN, for the clean boundary in the periodic bicrystal. A bond joins unlike atoms within 2.78 Å. An atom is disturbed if its neighbours lie, as a root mean square, over a tenth of the shortest bond from their places in either grain.", "lattice_constants_A": [2.937, 2.937, 2.885], "energy_J_m2": 2.505, "excess_volume_A3_per_A2": 0.55, "repeat's_area_A2": 51.8, "the_boundary's_plane_is": "no mirror or glide plane", "disturbed_atoms_per_nm2": 56.0, "net_bonds_missing_per_nm2": 23.2, "shortest_distances_A": {"bicrystal": {"N–N": 2.58, "N–Ta": 2.0, "Ta–Ta": 2.81}, "bulk": {"N–N": 2.88, "N–Ta": 2.23, "Ta–Ta": 2.88}}}, "its_electrons": {"method": "r²SCAN", "percent_reflected_at_0.15_eV_below_the_Fermi_level_at_it_and_0.15_eV_above": [71, 72, 91], "least_and_most_Bader_charge_e": {"between_the_crystals": {"N": [-1.74, -1.61], "Ta": [1.02, 2.03]}, "in_the_lower_crystal": {"N": -1.66, "Ta": 1.66}}}, "structure": {"repeat_in_the_plane_A": [[2.9365, 0.0, 0.0], [0.0, 17.65, 0.0]], "lower_crystal": {"fills_the_heights_below_A": 4.598, "vectors_A": [[-2.9365, 0.0, 0.0], [0.0, -17.65, 0.0], [1.4683, 3.8231, 0.4156]], "atoms_A": [["Ta", 2.202, 16.048, 5.36], ["N", 2.202, 15.847, 7.577]]}, "atoms_between_A": [["N", 0.734, 6.737, 4.668], ["Ta", 0.734, 12.224, 4.949], ["N", 2.202, 10.556, 5.094], ["Ta", 2.202, 16.038, 5.357], ["N", 0.734, 14.375, 5.508], ["Ta", 0.734, 2.217, 5.766], ["N", 2.202, 0.548, 5.905], ["Ta", 2.202, 6.054, 6.192], ["N", 0.734, 4.382, 6.321], ["Ta", 0.734, 9.876, 6.623], ["N", 2.202, 8.21, 6.755], ["Ta", 2.202, 13.684, 7.036], ["N", 0.734, 12.024, 7.187], ["Ta", 0.734, 17.5, 7.423], ["N", 2.202, 15.835, 7.577], ["Ta", 2.202, 3.685, 7.83], ["N", 0.734, 2.015, 7.967], ["Ta", 0.734, 7.527, 8.283], ["N", 2.202, 5.851, 8.4], ["Ta", 2.202, 11.344, 8.726], ["N", 0.734, 9.683, 8.852], ["Ta", 0.734, 15.143, 9.109], ["N", 2.202, 13.49, 9.282], ["Ta", 2.202, 1.32, 9.478], ["N", 0.734, 17.307, 9.628], ["Ta", 0.734, 5.148, 9.904], ["N", 2.202, 3.473, 10.027], ["Ta", 2.202, 8.992, 10.399], ["N", 0.734, 7.31, 10.495], ["Ta", 0.734, 12.839, 10.848], ["N", 2.202, 11.182, 10.946], ["Ta", 2.202, 16.62, 11.15], ["N", 0.734, 14.957, 11.376], ["Ta", 0.734, 2.776, 11.542], ["N", 2.202, 1.139, 11.68], ["Ta", 2.202, 6.577, 11.99], ["N", 0.734, 4.908, 12.075], ["Ta", 0.734, 10.447, 12.446], ["N", 2.202, 8.898, 12.569], ["Ta", 2.202, 14.321, 12.986], ["N", 0.734, 12.755, 13.01], ["Ta", 0.734, 0.437, 13.195], ["N", 2.202, 16.514, 13.217], ["Ta", 2.202, 4.254, 13.604], ["N", 0.734, 2.59, 13.811], ["Ta", 2.202, 9.602, 14.757], ["Ta", 2.202, 6.797, 14.806], ["N", 0.734, 8.143, 14.964], ["Ta", 0.734, 12.371, 15.046], ["Ta", 2.202, 16.292, 15.26], ["N", 0.734, 0.261, 15.322], ["Ta", 2.202, 1.865, 15.367], ["N", 2.202, 14.057, 15.433], ["N", 0.734, 10.502, 16.01], ["Ta", 0.734, 4.546, 16.362], ["N", 2.202, 6.109, 16.697], ["N", 0.734, 2.512, 16.797], ["Ta", 0.734, 14.553, 17.104], ["N", 2.202, 16.147, 17.389], ["Ta", 2.202, 10.813, 17.504], ["N", 0.734, 12.466, 17.725], ["Ta", 0.734, 6.964, 17.989], ["N", 2.202, 8.619, 18.16], ["Ta", 2.202, 2.977, 18.346], ["N", 0.734, 4.706, 18.551], ["Ta", 0.734, 16.922, 18.781], ["N", 2.202, 0.883, 19.027], ["Ta", 2.202, 13.109, 19.211], ["N", 0.734, 14.776, 19.352], ["Ta", 0.734, 9.286, 19.615], ["N", 2.202, 10.951, 19.745], ["Ta", 2.202, 5.408, 20.026], ["N", 0.734, 7.095, 20.157], ["Ta", 0.734, 1.585, 20.47], ["N", 2.202, 3.254, 20.591], ["Ta", 2.202, 15.443, 20.87], ["N", 0.734, 17.09, 21.005], ["Ta", 0.734, 11.622, 21.282], ["N", 2.202, 13.289, 21.43], ["Ta", 2.202, 7.786, 21.693], ["N", 0.734, 9.459, 21.834], ["Ta", 0.734, 3.953, 22.112], ["N", 2.202, 5.625, 22.247], ["Ta", 2.202, 0.132, 22.544], ["N", 0.734, 1.803, 22.68], ["Ta", 0.734, 13.968, 22.951], ["N", 2.202, 15.629, 23.094], ["Ta", 2.202, 10.144, 23.359], ["N", 0.734, 11.811, 23.502], ["Ta", 0.734, 6.318, 23.773], ["N", 2.202, 7.985, 23.914], ["Ta", 2.202, 2.494, 24.197], ["N", 0.734, 4.162, 24.332], ["Ta", 0.734, 16.321, 24.616], ["N", 2.202, 0.338, 24.756], ["Ta", 2.202, 12.497, 25.027], ["N", 0.734, 14.165, 25.168], ["Ta", 0.734, 8.675, 25.441]], "upper_crystal": {"fills_the_heights_above_A": 25.512, "vectors_A": [[2.9365, 0.0, 0.0], [0.0, 17.65, 0.0], [-1.4683, -3.8231, 0.4156]], "atoms_A": [["Ta", 0.734, 1.602, 20.455], ["N", 0.734, 1.803, 22.672]]}}, "notes_on_the_results": {"doubts": ["Few or none of the search's random starts led straight to this form, so a lower one may well exist.", "In r²SCAN, PBEsol and LAK: a crystal has few channels. ", "In r²SCAN: the program warned of cutoff below recommended.", "In the transmission's longer slab r²SCAN leaves a force of 0.10 eV/Å on a relaxed atom."]}, "run_times": ["r²SCAN relaxation between two leads, in our DFT code (166 atoms): 46 s on one H100.", "r²SCAN transmission in our DFT code (338 atoms): 913 s on one H100.", "PBEsol transmission in our DFT code (338 atoms): 953 s on one H100.", "LAK transmission in our DFT code (338 atoms): 1,180 s on one H100.", "transmission in our DFT code, with no result as it ran out of memory, 3 runs: 6 to 7 s each on one H100.", "PBEsol+SOC transmission in our DFT code, in which at least one calculation stopped for want of memory, 3 runs: 3 to 6 s each on 32 vCPUs (AMD EPYC, Intel Xeon)."]}